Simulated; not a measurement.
{"formula": "Mg5HfIr6", "space_group": "Cmmm", "property": "optical response and colour of a metal", "method": {"name": "r²SCAN", "program": "dft", "known_error": "In our tests on 21 metals, its reflectance near 633 nm missed the measured one by 4 percentage points in the median, but by 19 to 28 in copper, TiN and AuAl₂, and in an earlier test by 38 in VN."}, "notes": ["The spectrum is that of independent particles, without local fields or spin–orbit coupling. The free electrons' damping isn't calculated, but taken as 0.1 eV. The transitions between bands are smeared by 0.1 eV, and their lifetimes, which would smooth peaks and dips, are left out.", "A reflectance is a flat surface's at normal incidence, and the colour is that of its mirror reflection in daylight. They and ε are means over polarisations. The film is free-standing and has that mean ε, and the sunlight is AM1.5G. The sphere is far smaller than the wavelength, and a value for a range is a mean over photon energy. The dip is the lowest clear local minimum from 390 to 750 nm, and its place is only rough.", "The lowest plasmon is taken as the first energy at which ε₁ rises through zero with an ε₂ under 2, or under 5 if that zero is sharp. The strongest peak of energy loss can lie far higher. Over 8 eV ε₁ often grazes zero, so the plasmon can be many eV wide, and another zero could have counted. Its energy hasn't been tested against measurement."], "values": {"unscreened_plasma_energy_of_free_electrons_eV": 6.76, "least_unscreened_plasma_energy_over_polarisations_eV": 6.52, "polarisation_of_plasmon_and_onset": "none, as they are those of the mean ε", "lowest_plasmon_eV": 19.0, "interband_onset_eV": null, "reflectance_percent": {"450 nm": 50, "550 nm": 52, "633 nm": 52, "650 nm": 51}, "permittivity_at_633_nm": {"ε1": -1.8, "ε2": 15}, "dip_in_reflectance": {"wavelength_nm": 710, "reflectance_percent": 48}, "interband_ε2": {"0.5 eV": 49, "0.75 eV": 17, "1 eV": 9.3, "1.25 eV": 6.6, "1.5 eV": 5.9, "2 eV": 15, "3 eV": 10, "5 eV": 8.7}, "plasmonic_quality_−ε1/ε2_at_633_nm": 0.12, "colour_CIELAB": {"L*": 77, "a*": -1, "b*": 2, "C*": 2}, "sunlight_absorbed_by_an_opaque_piece_percent": 34, "daylight_through_a_10_nm_film_percent": 30, "width_of_hyperbolic_range_eV": 0.0, "absorption_of_a_small_sphere_in_water_um2_per_um3": {"400 to 700 nm": 20, "700 to 1350 nm": 7.2}, "mean_interband_ε2_from_800_to_2500_nm": 14}, "structure": {"cell": {"a": 4.415, "b": 13.204, "c": 6.239}, "sites": [["Mg", "2a", 0, 0, 0], ["Mg", "4i", 0, 0.3339, 0], ["Mg", "4j", 0, 0.3311, 0.5], ["Hf", "2d", 0, 0, 0.5], ["Ir", "4l", 0, 0.5, 0.2473], ["Ir", "8n", 0, 0.1673, 0.2478]], "relaxed_in": "r²SCAN", "starting_structure": "a calculated one from the Alexandria database"}, "ground_state": {"method": "r²SCAN", "program": "dft", "energy_above_hull_meV_per_atom": 34, "magnetic_order": "none"}, "notes_on_the_results": {"notes": ["The free electrons' plasma energy is 6.76 eV (7.0 along a, 6.7 along b and 6.5 along c). The mean ε₁ first rises through zero at 3.59 eV, but with an ε₂ of 8.2 that is too damped to count as a plasmon. The lowest zero that is sharp, or has little loss, is the plasmon at 19.00 eV.", "Up to 8 eV, the mean ε₂ of the transitions between bands has a local peak of 15 at 2.0 eV. It is already over 1 at 0.3 eV, the lowest energy that is looked at, so no onset is given. A clear window, in which it stays under 1 just above the plasmon, is looked for only where the plasmon lies under 5 eV.", "At 633 nm, depending on the polarisation, it reflects 53% along a, 53% along b and 50% along c, a contrast of 3 points.", "Between 0.5 and 5 eV, a small sphere of it in water absorbs with its most prominent peak at 1.62 eV, where its cross-section for each volume is 20 μm² per μm³ and ε is −4.7 + 7.9i for the polarisation that absorbs most. By 5 eV that cross-section has risen further, to 49. The sphere's plasmon needs ε₁ near −3.5 and a small ε₂.", "From 5.06 eV to 5.35 eV, ε₁ is negative for one polarisation and positive for another, and that is the widest of several such stretches. But to count as hyperbolic it has to be larger in size than ε₂ in both, and no such range is 0.05 eV wide. Within that stretch it comes nearest at 5.18 eV, where ε is −0.73 + 8.9i along a, 0.41 + 8.9i along b and 0.71 + 8.9i along c."]}, "run_times": {"this_property": ["r²SCAN single point with independent-particle optics (12 atoms, 320 k-points, 80-point k-mesh for the optics, 182 bands, k·p interpolation between the k-points): 2.2 min on 4 vCPUs (AMD EPYC)."]}}